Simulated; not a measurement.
{"material": "amorphous SiO₂/largely crystalline HfO₂ with an oxide layer of 50% V and 50% Y", "family": "dipole layers between amorphous silica and largely crystalline hafnia", "design": {"dopant": "V", "codopant": "Y", "share": 50}, "added_cations_1e14_per_cm2": {"V": 3.63, "Y": 3.63}, "method": "Learned potentials made this structure. NEP89 quenched the two films, and PET-MAD relaxed them, and then, with every mass set to 25 u, melted the middle of the stack at 5000 K, held it at 3200 K for 4.5 ps, cooled it to 1400 K in 9 ps and then to 100 K, and relaxed it. r²SCAN at 500 eV (PAW, Γ point, dipole correction) then relaxed it for up to 12 steps, towards 0.12 eV/Å. Atoms tagged 0 stayed where the potentials put them, and those tagged 2 moved as one body. The undoped stacks' and crystalline oxides' values were calculated beforehand in the DFT code, with the same PAW files. A threshold shift is the vacuum step of a blank, which is the same stack with a layer of HfO₂, less this stack's.", "check_against_measurements": "This method missed its check: for six elements, differences between mean shifts were 0.32 V off, where 0.25 was allowed and predicting no change gives 0.44. That supports a large change's direction, and not its size. The other quantities are unchecked. No measured shift was compared for V. Measured with Y alone, in other stacks: −0.14 V for 0.1 nm of its oxide, and −0.22 V for 0.7 nm (Zheng et al., IEEE Transactions on Electron Devices, 2022).", "limits": "There is no silicon channel, gate metal or fixed charge, and the layer was put at the interface by hand. The potentials have no explicit long-range electrostatics. PET-MAD's energies favour large dipoles more than r²SCAN's do, so it probably exaggerates differences between layers. The slab's free faces can set its gap. The melt's height is fixed by an assumed volume for each oxide, which the added thickness mostly repeats.", "note": "This is one small glass. Its step scatters from glass to glass by 0.6 to 1.2 V, depending on the layer, so only the mean of many is a prediction. A state's shares are as the DFT code divides it among the atoms, and another division would give other shares.", "zero_of_the_shifts": "The blank only adds HfO₂ to HfO₂, which should shift nothing, yet its vacuum step lies 0.26 ± 0.05 V from that of the stack with no layer, for an unknown cause. So the zero of these shifts is unsure by about that much, and those from the blank were mostly more negative than the measured ones. This layer's mean shift is negative from the blank and positive from the stack with no layer, so the calculation doesn't show which way it moves a threshold.", "threshold_shift_of_all_cells_V": {"mean": -0.261, "standard_error": 0.068, "cells": 127, "mean_from_the_stack_with_no_layer": 0.007}, "r2SCAN": {"vacuum_step_hafnia_less_silica_eV": -1.419, "slab_gap_eV": 2.381, "highest_filled_state_shares": {"O": 0.95, "Si": 0.0, "Hf": 0.05, "Y": 0.0, "V": 0.0}, "lowest_empty_state_shares": {"O": 0.27, "Si": 0.0, "Hf": 0.03, "Y": 0.0, "V": 0.7}, "threshold_shift_V": 0.872, "largest_force_left_eV_per_angstrom": 0.087, "dopants": {"V": {"effective_coordination_number": 3.74, "oxygen_bond_angstrom": 1.712, "share_of_its_oxygens_on_Si": 0.12, "share_of_its_oxygens_on_Hf": 0.5}, "Y": {"effective_coordination_number": 5.51, "oxygen_bond_angstrom": 2.287, "share_of_its_oxygens_on_Si": 0.52, "share_of_its_oxygens_on_Hf": 0.33}}, "Si_O_Si_bridges": 42, "oxygens_on_one_Si": 12, "O_O_bonds": 0}, "structure_from_the_learned_potentials": {"cell_angstrom": [10.5, 10.5, 30.0], "elements": "O O Si Si O O O O O Si O O O Si Si Si O O Si O Si O O Si O Si O Si O O O O O O O Si Si O Si O Si Si Si O O O Si Si O Si O O O O Si O O Si O O O O O O Si O O O O O Si O Hf O O O O Hf Hf Hf O O O O O Hf O Hf O Hf O O O O Hf Hf O O Hf O O O Hf Hf Hf O O O O Hf O O Hf O O Hf Hf O O O O O O O O Hf O Hf O O O O Hf O O O Hf Hf O Hf O O Hf O O O O Y O O O O V O Y V O O O O V V O O O O Y Y", "tags": "010111000101001111101011001110110110000000100001010000011011101101010011221212221111212121112222121211121222112221121122122111121112122122211212111111111111111111111111", "positions_angstrom": [[4.548, 9.423, 6.438], [9.822, 3.416, 9.537], [1.286, 8.733, 9.047], [0.262, 2.152, 9.998], [6.46, 2.064, 13.599], [3.844, 2.443, 11.13], [8.358, 1.677, 8.608], [8.595, 7.397, 7.902], [8.01, 4.345, 7.714], [4.386, 5.29, 10.087], [7.079, 8.586, 5.949], [9.996, 0.923, 10.746], [4.397, 6.359, 8.825], [4.321, 5.8, 7.329], [5.951, 5.876, 12.79], [5.241, 1.299, 14.262], [9.167, 8.894, 10.186], [1.54, 2.837, 15.09], [9.011, 8.631, 13.553], [0.946, 1.65, 8.59], [9.365, 7.477, 9.349], [2.76, 8.645, 8.36], [5.935, 1.406, 9.845], [3.02, 3.239, 14.517], [8.089, 6.135, 5.722], [7.242, 4.876, 6.369], [5.942, 7.427, 13.094], [4.692, 2.454, 9.746], [5.041, 10.232, 14.011], [6.336, 0.711, 5.466], [5.019, 5.76, 11.477], [2.879, 4.793, 10.506], [6.229, 2.314, 7.506], [7.416, 5.191, 12.351], [3.89, 5.404, 18.68], [0.662, 1.818, 6.98], [0.393, 9.435, 6.373], [3.767, 2.085, 8.44], [6.037, 2.273, 5.908], [2.039, 2.406, 6.404], [8.977, 3.139, 8.177], [6.831, 1.205, 8.506], [10.193, 9.846, 11.056], [0.237, 0.528, 6.074], [6.647, 10.227, 7.885], [4.456, 2.57, 5.767], [3.451, 2.866, 7.023], [8.817, 5.916, 11.835], [1.895, 8.942, 5.931], [2.638, 3.494, 11.468], [9.952, 2.892, 6.895], [6.951, 3.549, 5.397], [3.434, 4.455, 7.305], [9.718, 8.455, 5.779], [8.378, 7.651, 6.314], [3.667, 4.149, 15.648], [9.982, 4.924, 12.253], [3.227, 8.516, 6.786], [10.005, 9.581, 12.662], [2.54, 3.966, 13.055], [3.793, 1.967, 13.972], [3.613, 6.975, 6.458], [9.01, 5.441, 15.063], [5.224, 3.986, 9.572], [6.135, 9.835, 6.388], [8.746, 6.288, 10.259], [0.512, 7.299, 9.224], [8.874, 7.298, 12.669], [0.296, 9.447, 7.986], [5.799, 5.492, 6.763], [8.591, 6.784, 15.832], [1.204, 9.477, 10.489], [1.483, 0.197, 23.074], [5.318, 8.952, 22.594], [9.02, 9.197, 18.744], [0.114, 0.201, 24.546], [1.286, 7.306, 20.862], [9.32, 1.947, 24.174], [1.482, 7.198, 23.072], [9.32, 8.946, 24.176], [5.713, 5.018, 14.156], [6.982, 7.031, 15.829], [3.642, 8.886, 19.074], [9.28, 7.218, 20.411], [5.363, 7.2, 24.552], [7.836, 7.356, 19.072], [8.175, 0.197, 24.602], [2.591, 7.124, 19.206], [2.595, 1.947, 22.79], [10.449, 5.535, 20.516], [3.892, 3.804, 20.796], [9.082, 6.982, 17.377], [0.115, 7.2, 24.547], [8.174, 3.698, 24.601], [4.067, 8.946, 24.178], [6.731, 7.198, 23.079], [6.534, 8.865, 19.089], [0.068, 5.453, 22.589], [2.575, 0.236, 19.31], [7.843, 1.948, 22.79], [4.049, 0.224, 20.724], [9.285, 0.381, 20.602], [5.309, 5.362, 20.409], [1.482, 3.698, 23.073], [5.065, 8.853, 20.514], [8.174, 7.197, 24.603], [5.363, 0.199, 24.551], [7.844, 5.448, 22.789], [1.085, 3.734, 20.971], [5.119, 2.026, 20.432], [7.845, 8.947, 22.79], [5.363, 3.699, 24.553], [4.067, 5.447, 24.179], [1.296, 5.418, 19.06], [9.159, 4.149, 19.878], [4.068, 1.946, 24.179], [7.682, 0.152, 19.304], [6.55, 7.115, 20.9], [0.068, 8.952, 22.59], [5.317, 5.452, 22.595], [4.047, 7.029, 20.674], [0.114, 3.699, 24.545], [2.922, 3.698, 24.601], [6.57, 0.283, 20.961], [1.083, 1.975, 19.145], [10.057, 2.268, 20.33], [6.458, 3.668, 21.004], [6.732, 0.196, 23.079], [6.867, 5.553, 18.829], [5.84, 3.271, 18.674], [7.335, 3.94, 16.768], [2.923, 0.197, 24.601], [5.932, 8.611, 14.659], [0.068, 1.952, 22.588], [2.596, 8.948, 22.786], [1.351, 0.02, 20.97], [9.319, 5.447, 24.175], [6.731, 3.698, 23.079], [5.316, 1.953, 22.595], [2.481, 3.716, 19.397], [1.769, 8.946, 15.277], [2.922, 7.197, 24.6], [10.424, 9.112, 20.452], [2.595, 5.448, 22.788], [10.258, 3.219, 17.096], [3.562, 2.06, 19.048], [1.958, 7.228, 17.192], [5.163, 5.455, 16.345], [5.749, 9.509, 16.589], [8.259, 2.096, 18.906], [9.497, 8.029, 15.071], [3.327, 0.21, 17.252], [0.031, 2.181, 15.906], [4.263, 7.346, 15.504], [7.557, 3.692, 14.332], [2.481, 7.481, 15.56], [1.687, 6.336, 14.606], [1.277, 2.741, 11.095], [9.498, 2.712, 14.61], [5.817, 0.838, 18.608], [4.994, 0.398, 17.114], [7.406, 3.725, 18.446], [10.347, 0.559, 16.434], [1.15, 9.128, 18.85], [5.424, 1.582, 15.915], [7.676, 9.357, 14.006], [0.134, 8.951, 16.907], [0.379, 4.69, 14.117]]}, "structure_after_r2SCAN": {"cell_angstrom": [10.5, 10.5, 30.0], "elements": "O O Si Si O O O O O Si O O O Si Si Si O O Si O Si O O Si O Si O Si O O O O O O O Si Si O Si O Si Si Si O O O Si Si O Si O O O O Si O O Si O O O O O O Si O O O O O Si O Hf O O O O Hf Hf Hf O O O O O Hf O Hf O Hf O O O O Hf Hf O O Hf O O O Hf Hf Hf O O O O Hf O O Hf O O Hf Hf O O O O O O O O Hf O Hf O O O O Hf O O O Hf Hf O Hf O O Hf O O O O Y O O O O V O Y V O O O O V V O O O O Y Y", "tags": "010111000101001111101011001110110110000000100001010000011011101101010011221212221111212121112222121211121222112221121122122111121112122122211212111111111111111111111111", "positions_angstrom": [[4.548, 9.423, 6.438], [9.827, 3.439, 9.525], [1.286, 8.733, 9.047], [0.263, 2.18, 9.985], [6.482, 2.302, 12.954], [3.836, 2.437, 11.111], [8.358, 1.677, 8.608], [8.595, 7.397, 7.902], [8.01, 4.345, 7.714], [4.376, 5.279, 10.059], [7.079, 8.586, 5.949], [9.974, 0.961, 10.706], [4.397, 6.359, 8.825], [4.321, 5.8, 7.329], [5.98, 5.942, 12.686], [5.42, 1.488, 13.805], [9.187, 8.923, 10.151], [1.63, 2.87, 14.95], [9.079, 8.697, 13.386], [0.946, 1.65, 8.59], [9.372, 7.499, 9.325], [2.76, 8.645, 8.36], [5.935, 1.4, 9.842], [3.11, 3.348, 14.435], [8.089, 6.135, 5.722], [7.242, 4.876, 6.369], [6.033, 7.507, 12.908], [4.703, 2.45, 9.738], [5.195, 10.412, 13.644], [6.336, 0.711, 5.466], [4.952, 5.759, 11.466], [2.862, 4.767, 10.417], [6.229, 2.314, 7.506], [7.424, 5.246, 12.23], [4.09, 5.829, 18.291], [0.662, 1.818, 6.98], [0.393, 9.435, 6.373], [3.767, 2.085, 8.44], [6.037, 2.273, 5.908], [2.039, 2.406, 6.404], [8.977, 3.139, 8.177], [6.831, 1.205, 8.506], [10.222, 9.896, 10.984], [0.237, 0.528, 6.074], [6.647, 10.227, 7.885], [4.456, 2.57, 5.767], [3.451, 2.866, 7.023], [8.838, 5.944, 11.751], [1.895, 8.942, 5.931], [2.642, 3.503, 11.42], [9.952, 2.892, 6.895], [6.951, 3.549, 5.397], [3.434, 4.455, 7.305], [9.718, 8.455, 5.779], [8.378, 7.651, 6.314], [3.695, 4.297, 15.575], [9.994, 4.944, 12.172], [3.227, 8.516, 6.786], [10.119, 9.632, 12.581], [2.598, 4.057, 12.977], [3.922, 2.104, 13.888], [3.613, 6.975, 6.458], [9.056, 5.578, 14.851], [5.236, 3.983, 9.569], [6.135, 9.835, 6.388], [8.743, 6.291, 10.182], [0.512, 7.299, 9.224], [8.924, 7.351, 12.536], [0.296, 9.447, 7.986], [5.799, 5.492, 6.763], [8.682, 6.918, 15.645], [1.232, 9.524, 10.452], [1.73, 0.632, 22.666], [5.565, 9.387, 22.187], [9.231, 9.512, 18.394], [0.362, 0.636, 24.139], [1.517, 7.729, 20.473], [9.567, 2.382, 23.766], [1.73, 7.632, 22.665], [9.567, 9.381, 23.769], [5.782, 5.112, 14.07], [7.085, 7.24, 15.656], [3.87, 9.315, 18.64], [9.502, 7.611, 20.086], [5.61, 7.635, 24.145], [8.02, 7.729, 18.776], [8.422, 0.632, 24.195], [2.785, 7.572, 18.824], [2.842, 2.382, 22.382], [10.668, 5.937, 20.121], [4.112, 4.229, 20.403], [9.255, 7.16, 17.155], [0.363, 7.635, 24.14], [8.422, 4.133, 24.193], [4.315, 9.381, 23.77], [6.979, 7.633, 22.671], [6.752, 9.275, 18.714], [0.315, 5.888, 22.182], [2.806, 0.645, 18.901], [8.09, 2.383, 22.383], [4.278, 0.634, 20.314], [9.528, 0.775, 20.182], [5.497, 5.781, 20.03], [1.73, 4.133, 22.666], [5.278, 9.29, 20.107], [8.422, 7.632, 24.196], [5.611, 0.634, 24.144], [8.091, 5.884, 22.382], [1.325, 4.145, 20.567], [5.343, 2.448, 20.03], [8.093, 9.382, 22.383], [5.611, 4.134, 24.145], [4.314, 5.882, 23.771], [1.517, 5.833, 18.679], [9.376, 4.551, 19.531], [4.315, 2.381, 23.772], [7.924, 0.536, 18.899], [6.768, 7.54, 20.527], [0.316, 9.387, 22.183], [5.564, 5.887, 22.188], [4.26, 7.469, 20.265], [0.362, 4.134, 24.138], [3.17, 4.133, 24.193], [6.806, 0.716, 20.542], [1.286, 2.392, 18.72], [10.298, 2.67, 19.944], [6.712, 4.096, 20.573], [6.98, 0.632, 22.672], [7.002, 5.954, 18.486], [5.939, 3.695, 18.296], [7.552, 4.25, 16.539], [3.17, 0.632, 24.194], [6.002, 8.782, 14.403], [0.315, 2.387, 22.18], [2.844, 9.383, 22.379], [1.585, 0.448, 20.552], [9.566, 5.882, 23.768], [6.978, 4.133, 22.671], [5.564, 2.388, 22.187], [2.705, 4.131, 18.989], [1.881, 9.185, 14.882], [3.169, 7.632, 24.192], [10.651, 9.508, 20.064], [2.842, 5.883, 22.381], [10.321, 3.551, 16.761], [3.767, 2.461, 18.696], [2.054, 7.558, 16.835], [5.274, 5.658, 16.197], [5.878, 9.773, 16.274], [8.432, 2.51, 18.595], [9.592, 8.145, 14.88], [3.62, 0.742, 16.813], [0.072, 2.359, 15.71], [4.354, 7.538, 15.226], [7.583, 3.707, 14.118], [2.579, 7.717, 15.198], [1.761, 6.529, 14.321], [1.273, 2.744, 11.1], [9.564, 2.795, 14.374], [6.07, 1.238, 18.151], [5.285, 0.78, 16.663], [7.567, 4.098, 18.196], [10.298, 0.787, 16.341], [1.384, 9.488, 18.463], [5.955, 1.835, 15.392], [7.764, 9.477, 13.804], [0.266, 9.177, 16.581], [0.45, 4.826, 14.005]]}, "run_times": ["melt and quench of 2 cells with the learned potential PET-MAD, 64 runs (168 atoms): 2,280 to 5,525 s each on 4 vCPUs (AMD EPYC, Intel Xeon).", "r²SCAN relaxation, 128 runs (168 atoms): 89 to 735 s each on 16 vCPUs (AMD EPYC, Intel Xeon).", "HSE06 single point, 4 runs (168 atoms): 454 to 712 s each on 16 vCPUs (AMD EPYC)."]}